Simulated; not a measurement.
{"formula": "NH4Ge3O4(BO4)", "space_group": "P-1", "property": "Seebeck coefficient against doping and temperature", "of": {"carriers": "holes"}, "method": {"name": "Boltzmann equation at a constant relaxation time, on HSE06's bands with spin–orbit coupling, as our own script fitted them to its levels and r²SCAN's", "program": "The DFT code and BoltzTraP2 26.3.1", "known_error": "In our only tests with gaps over 1 eV in r²SCAN, on three oxides and TiCoSb, whose gaps reach 2.2 eV, it fell short of all 14 measured coefficients, typically by a third."}, "notes": ["BoltzTraP2 interpolated the bands from 156 k-points that symmetry leaves distinct, and misses further points near the edges by about 1 meV.", "Each mass is that of one parabolic band with as many holes and the same conductivity or Seebeck coefficient.", "The values without an axis are for grains of all orientations side by side. In so low a symmetry the axes are the conductivity's principal ones, which are found anew at each doping and temperature.", "While one sign of carrier conducts, the coefficient depends on how the relaxation time changes with energy, and not on its length. The second set of values has scattering in proportion to the density of states, which in doped crystals missed measurements by more, nearly always falling short, and sometimes had the wrong sign.", "The highest power factor is sought among the dopings of 10¹⁷ to 10²¹ per cm³ that give the coefficient the carriers' own sign, and leave the Fermi level within 0.5 eV of the gap.", "Doping only moves the Fermi level in the static crystal's bands, which is crude at 10²¹ per cm³. Phonon drag and polarons are left out, and whether the crystal can be so doped or so heated isn't calculated.", "The remaining notes are on the crystal's structure and ground state.", "The gap in r²SCAN is typically 20 to 30% too narrow, by our tests."], "caution": "Some of these results are doubtful; see the notes after them.", "structure": {"cell": {"a": 7.08, "b": 7.409, "c": 7.672, "alpha": 101.88, "beta": 103.1, "gamma": 105.56}, "sites": [["N", "2i", 0.1933, 0.3372, 0.3302], ["H", "2i", 0.036, 0.2681, 0.289], ["H", "2i", 0.2482, 0.3138, 0.2174], ["H", "2i", 0.2251, 0.4848, 0.3892], ["H", "2i", 0.2605, 0.2769, 0.4246], ["Ge", "2i", 0.2251, 0.215, 0.8007], ["Ge", "2i", 0.2478, 0.8446, 0.2657], ["Ge", "2i", 0.3415, 0.6668, 0.897], ["B", "2i", 0.3426, 0.8977, 0.6442], ["O", "2i", 0.019, 0.8942, 0.1845], ["O", "2i", 0.2418, 0.4327, 0.7372], ["O", "2i", 0.2476, 0.6503, 0.0874], ["O", "2i", 0.2504, 0.8178, 0.7798], ["O", "2i", 0.2547, 0.7523, 0.458], ["O", "2i", 0.2891, 0.0746, 0.629], ["O", "2i", 0.3897, 0.2765, 0.0294], ["O", "2i", 0.4361, 0.0604, 0.2916]], "relaxed_in": "r²SCAN", "starting_structure": "a measured one from the Crystallography Open Database"}, "values": {"net_doping_per_cm3": [1e+18, 1e+19, 1e+20, 1e+21], "seebeck_coefficient_microvolt_per_K": {"300 K": [743, 545, 346, 138], "600 K": [773, 575, 376, 172], "900 K": [793, 595, 396, 194]}, "seebeck_coefficient_with_scattering_by_density_of_states_microvolt_per_K": {"300 K": [737, 539, 340, 139], "600 K": [776, 578, 379, 177], "900 K": [800, 602, 403, 202]}, "seebeck_coefficient_by_axis_microvolt_per_K": {"best conducting": {"300 K": [747, 549, 349, 142], "600 K": [775, 576, 377, 173], "900 K": [792, 594, 395, 192]}, "second": {"300 K": [733, 534, 335, 126], "600 K": [764, 566, 367, 162], "900 K": [785, 587, 388, 185]}, "third": {"300 K": [748, 549, 350, 145], "600 K": [785, 587, 388, 186], "900 K": [816, 618, 420, 221]}}, "conductivity_over_relaxation_time_1e18_per_ohm_m_s": {"300 K": [0.0012, 0.012, 0.12, 1.0], "600 K": [0.00065, 0.0065, 0.064, 0.56], "900 K": [0.00044, 0.0044, 0.044, 0.39]}, "conductivity_over_relaxation_time_by_axis_1e18_per_ohm_m_s": {"best conducting": {"300 K": [0.0024, 0.024, 0.24, 2.0], "600 K": [0.0013, 0.013, 0.13, 1.1], "900 K": [0.00089, 0.0089, 0.088, 0.79]}, "second": {"300 K": [0.00094, 0.0094, 0.092, 0.74], "600 K": [0.00047, 0.0046, 0.046, 0.39], "900 K": [0.0003, 0.003, 0.03, 0.26]}, "third": {"300 K": [0.00032, 0.0032, 0.032, 0.27], "600 K": [0.00018, 0.0018, 0.018, 0.16], "900 K": [0.00013, 0.0013, 0.013, 0.12]}}, "fermi_level_below_the_valence_band_top_eV": {"300 K": [-0.19, -0.13, -0.07, 0.0], "600 K": [-0.42, -0.3, -0.18, -0.05], "900 K": [-0.65, -0.47, -0.29, -0.1]}, "conductivity_mass_in_electron_masses": {"300 K": [23, 23, 23, 28], "600 K": [43, 43, 44, 50], "900 K": [64, 64, 64, 72]}, "seebeck_mass_in_electron_masses": {"300 K": [6.9, 6.9, 6.8, 5.4], "600 K": [4.4, 4.4, 4.3, 3.7], "900 K": [3.4, 3.4, 3.4, 3.0]}, "highest_power_factor_over_relaxation_time_1e10_W_per_m_K2_s": {"300 K": 2.3, "600 K": 1.7, "900 K": 1.5}, "doping_at_that_power_factor_per_cm3": {"300 K": 5e+20, "600 K": 7e+20, "900 K": 9e+20}, "seebeck_coefficient_at_that_power_factor_microvolt_per_K": {"300 K": 203, "600 K": 203, "900 K": 200}, "gap_of_these_bands_eV": 5.3}, "ground_state": {"method": "r²SCAN", "program": "dft", "energy_above_hull_meV_per_atom": 7, "magnetic_order": "none"}, "notes_on_the_results": {"notes": ["The holes are so heavy that they may hop rather than move in bands, which the calculation assumes.", "The bands are r²SCAN's, corrected by a fit to HSE06's own levels at 40 k-points. Near the edges the fit misses a point that is left out of it by about 1 meV, on average.", "The bands have a gap of 5.30 eV, against a gap of 4.05 eV in r²SCAN with spin–orbit coupling.", "Within 0.3 eV of their top, the valence bands have maxima at the zone-boundary point k = (0.5, 0, 0) (one valley) and at the zone-boundary point k = (0, 0, 0.5) (one valley, 0.09 eV lower). Here k is in the reciprocal axes of the conventional cell. Valleys with a barrier of under 15 meV between them count as one."]}, "run_times": {"this_property": ["r²SCAN+SOC single point with band energies, 5 runs (34 atoms, 36 k-points): from 48 s (bands at 32 k-points) to 82 s (bands at 49 k-points) on 16 vCPUs (Intel Xeon), summing to 5.0 min.", "Gaussian-process model of a hybrid's correction to the bands, 3 runs: 2 to 5 s each on 4 vCPUs (AMD EPYC), summing to 9 s.", "HSE06+SOC single point with band energies, 5 runs (34 atoms, 18 k-points, bands at 6 k-points, light settings): 83 s to 3.1 min each on 32 vCPUs, summing to 12 min.", "BoltzTraP2, band interpolation and Boltzmann transport (34 atoms, 12 bands, 156 irreducible k-points): 5 s on 4 vCPUs (AMD EPYC).", "BoltzTraP2, band interpolation and search for valleys (34 atoms, 12 bands, 156 irreducible k-points): 3 s on 4 vCPUs (AMD EPYC).", "Together these used 7.9 vCPU-hours."]}}